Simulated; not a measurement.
{"step": "NH3* → NH2* + H*", "covered_by": "Br*, 8 in the cell, or 7.2 a nm²", "face": "Mo(321)", "about": "Part of a network of reactions for the thermal atomic layer deposition of Mo on itself. The slab was cut from the crystal at rev-vdW-DF2's lattice (a = 3.149 Å), and is 8.2 Å thick, with its lowest 45% of atoms held. It has narrow (110) terraces, between close-packed steps. In rev-vdW-DF2's tests of this slab with Cl, CO and an adatom, a finer k-mesh than the energies' moved an energy of adsorption by up to 0.02 eV (0.9%), a wider cell (where the site was the same) by 0.010 eV (0.5%), and more held layers by 0.007 eV (0.4%), where the percentages are of those energies' mean size.", "method": "Plane-wave PAW DFT in our DFT code. rev-vdW-DF2 made the structures and vibrations, from starts that learned potentials proposed, and r²SCAN+rVV10, optB88-vdW and RPBE are single points on those structures. optB88-vdW is close kin to rev-vdW-DF2, so their agreement shows little. RPBE has no dispersion, so it binds large fragments too weakly, to the slab and to each other. A star marks what is adsorbed. Energies are electronic, with no zero-point energy unless they say so. PET-MAD ran with D3 dispersion. The slab is Mo66, with its lowest 30 atoms held, in a cell of 1.11 nm² by 25 Å, with a dipole correction. Its k-mesh is 2×2 shifted for structures and 3×3 for energies, which are extrapolated from a Gaussian smearing of 0.2 eV. Each energy had a search for lower electronic states. rev-vdW-DF2's also tested for a magnet, and the other methods have spin only where it found one. In a bond or a structure the slab's atoms are marked (s) and the layer's (l), and z is from the slab's highest atom under the layer alone. Atoms count as bonded within 1.22 times the sum of their covalent radii plus 0.1 Å, and hollows of different stacking aren't told apart. Wavenumbers are with the slab held still, so by the reduced mass the stretch of a bond to one of its atoms is too low, by up to about half where that atom is much the lighter. The layer is held still too, so the stretch of a heavy atom's bond to one of its light atoms can be several times too low. The layer's copies are spectators, and whatever the equation names is added to them. Every structure has that same count, which stay whole on the slab but are arranged anew, and its energy is taken against the layer alone, as its own search arranged it, which needn't be the lowest way. What is added can squeeze the spectators into the rest of a small cell, which can cost more than on a wide face at this coverage. Only a metal atom that is added, bare or in a complex, may bond to spectators, and not if one of its ligands is their like. Any other bond to one counts as another species, and so as another step. Whether such a layer would form, or last at a process's temperature, isn't tested here. Each reactant and product is at its lowest found, in a cell of its own with the whole layer.", "the_layer_alone_in_rev-vdW-DF2": {"copies_by_their_bonds": {"Br to 3 Mo": 5, "Br to 2 Mo": 3}}, "search": "The learned potential PET-MAD began 18 scans and 40 guesses with the bonds half made, tried tops in 112 further arrangements of the spectators, and refined the lowest. DFT tried 3 of its lowest paths, and a lower one may exist. Moves between sites, of the spectators too, are taken to be faster than the step.", "known_errors": ["Against 15 barriers of small molecules on Ru, Rh, Ir and NiAl, derived from measurements (three are those of functionals that match molecular beams, one of them RPBE), the mean absolute error was 0.41 eV (46% of the mean size) in rev-vdW-DF2, 0.50 (55%) in r²SCAN+rVV10, 0.35 (39%) in optB88-vdW and 0.16 (18%) in RPBE. On average rev-vdW-DF2 put the 7 from the gas 0.56 eV (77%) too low, the 5 splittings on the surface 0.29 eV (31%) too low and the 3 recombinations 0.28 eV (22%) too high. In rev-vdW-DF2, 29 differences between them of over 0.2 eV (0.87 on average) were 58% off, and 86% had the right sign. So rev-vdW-DF2 missed our pass mark (0.2 eV and 25%, with differences under 50% off and 85% right in sign). RPBE met it. Trends between faces are barely tested. No measured case had a halogen, a precursor or a large ligand, or was on Mo or a silicide.", "That check is of clean faces. Among spectators only two values were checked, water's binding among O on Ru and CO's barrier to burning among O on Rh (with 0.44 of a layer, against the measured 0.5), and the mean absolute error was 0.18 eV (20% of the mean size) in rev-vdW-DF2, 0.33 (37%) in r²SCAN+rVV10, 0.18 (21%) in optB88-vdW and 0.27 (30%) in RPBE. These are too few for a pass.", "A lower arrangement may exist. A fragment that is no step's reactant has seldom had such a start.", "Of 161 random states and tops on covered faces, a search twice as long from another seed found one lower by over 0.1 eV for 29 (18%), by 1.12 eV at most, and only a higher one for 25. It found one for 1 of the 2 that had none.", "In 14 random cases with no spin in the narrower cells, VASP's r²SCAN+rVV10 gave the saddles' heights over their two ends within 0.008 eV of this program's on average (1.0% of their mean size), and 0.04 eV at worst."], "outcome": "The top is a saddle that was converged on DFT's forces, with a negative curvature along its mode. DFT relaxations from its two sides gave the structures before and after it. Those could stop at 0.05 eV/Å, so either may be a shelf and no true minimum.", "top_above_the_reactants_eV": {"covered": {"rev-vdW-DF2": 0.87, "r²SCAN+rVV10": 0.92, "optB88-vdW": 0.97, "RPBE": 1.01, "range": "0.14 eV, 15% of their mean size (0.10 eV without RPBE)"}, "clean": {"rev-vdW-DF2": 0.65, "r²SCAN+rVV10": 0.62, "optB88-vdW": 0.68, "RPBE": 0.74}}, "top_above_the_free_molecule_eV": {"covered": {"rev-vdW-DF2": -0.2, "r²SCAN+rVV10": -0.3, "optB88-vdW": -0.13, "RPBE": 0.61, "range": "0.91 eV, 294% of their mean size (0.17 eV without RPBE)", "signs": "differ, but only by RPBE's"}, "clean": {"rev-vdW-DF2": -0.54, "r²SCAN+rVV10": -0.67, "optB88-vdW": -0.51, "RPBE": -0.02}}, "top_above_the_products_eV": {"covered": {"rev-vdW-DF2": 1.74, "r²SCAN+rVV10": 1.87, "optB88-vdW": 1.81, "RPBE": 1.77, "range": "0.13 eV, 7% of their mean size (0.13 eV without RPBE)"}, "clean": {"rev-vdW-DF2": 1.95, "r²SCAN+rVV10": 2.09, "optB88-vdW": 1.99, "RPBE": 1.98}}, "reaction_energy_eV": {"covered": {"rev-vdW-DF2": -0.87, "r²SCAN+rVV10": -0.95, "optB88-vdW": -0.84, "RPBE": -0.76, "range": "0.19 eV, 22% of their mean size (0.11 eV without RPBE)", "signs": "agree"}, "clean": {"rev-vdW-DF2": -1.3, "r²SCAN+rVV10": -1.47, "optB88-vdW": -1.31, "RPBE": -1.24}}, "rise_of_the_top_from_the_clean_face_eV": {"rev-vdW-DF2": 0.34, "r²SCAN+rVV10": 0.38, "optB88-vdW": 0.38, "RPBE": 0.63, "range": "0.29 eV, 67% of their mean size (0.04 eV without RPBE)", "signs": "agree"}, "rates": {"about": "By transition-state theory, at kT/h over the highest in free energy of the top and the two sides, with no tunnelling, diffusion or count of equivalent paths. Where two fragments meet, a constant is per site, and is to be multiplied by both coverages. The adsorbate's atoms vibrate harmonically on a rigid slab, with imaginary modes and those under 50 cm⁻¹ raised to that, which understates the entropy of what is loosely bound. They leave out the layer's own vibrations and the entropy of its arrangements.", "°C": [200, 300, 400], "forward": {"rev-vdW-DF2_zero_point_change_to_the_top_eV": -0.19, "rev-vdW-DF2_prefactor_over_the_top_at_300_°C_per_s": "3.1e+12", "log10_rate_constant_per_s": {"rev-vdW-DF2": [5.3, 6.6, 7.5], "r²SCAN+rVV10": [4.7, 6.1, 7.1], "optB88-vdW": [4.2, 5.7, 6.7], "RPBE": [3.7, 5.3, 6.4], "range": [1.6, 1.3, 1.1], "range_without_RPBE": [1.1, 0.9, 0.8]}}, "backward": {"rev-vdW-DF2_zero_point_change_to_the_top_eV": -0.05, "rev-vdW-DF2_prefactor_over_the_top_at_300_°C_per_s": "1.2e+13", "log10_rate_constant_per_s": {"rev-vdW-DF2": [-5.0, -1.8, 0.5], "r²SCAN+rVV10": [-6.3, -2.9, -0.5], "optB88-vdW": [-5.7, -2.4, 0.0], "RPBE": [-5.3, -2.0, 0.3], "range": [1.3, 1.1, 1.0], "range_without_RPBE": [1.3, 1.1, 1.0]}}, "from_the_gas": {"about": "Of an ideal gas that is trapped at every collision, and then either leaves or takes this step, on 15 sites a nm². It assumes a free way to where the path begins, which may be a ready hole in the layer, so the real chance may be orders of magnitude lower.", "collisions_per_site_and_s_at_10_Pa": [20000.0, 18000.0, 16000.0], "log10_chance_per_collision_if_the_way_in_is_free": {"rev-vdW-DF2": [-0.7, -1.1, -1.4], "r²SCAN+rVV10": [-0.1, -0.4, -0.7], "optB88-vdW": [-1.4, -1.7, -1.9], "RPBE": [-9.2, -8.2, -7.4], "range": [9.1, 7.8, 6.7], "range_without_RPBE": [1.3, 1.3, 1.2]}}}, "in_rev-vdW-DF2": {"apart": {"NH3*": "N to 1 Mo", "H*": "H to 3 Mo", "NH2*": "N to 2 Mo"}, "along_the_path": {"before": {"eV_against_the_top_on_the_structures_mesh": -0.88, "parting_N1–H4_Å": 1.03, "bonded": "N to 1 Mo"}, "top": {"eV_against_the_top_on_the_structures_mesh": 0.0, "parting_N1–H4_Å": 1.4, "bonded": "N to 2 Mo; H to 2 Mo"}, "after": {"eV_against_the_top_on_the_structures_mesh": -1.12, "parting_N1–H4_Å": 2.76, "bonded": "N to 2 Mo; H to 2 Mo"}}, "at_the_top": {"bonds_to_the_slab_Å": {"N1–Mo(s)": [2.18, 2.46], "H4–Mo(s)": [1.97, 2.15]}, "own_bonds_Å": {"N1–H2": 1.03, "N1–H3": 1.03}, "bader_charge_e": -0.35, "bader_charges_e": {"N1": -1.11, "H2": 0.38, "H3": 0.38, "H4": -0.0}, "work_function_eV": {"the_layer_alone": 4.8, "with_it": 4.7}, "wavenumbers_cm-1": "1259i 210 273 428 592 666 831 1073 1295 1482 3239 3334", "to_the_nearest_spectators_Å": ["H2–Br(l) 2.52", "H3–Br(l) 2.77", "H4–Br(l) 3.30"], "structure_Å": "N1 0.00 0.00 0.67; H2 0.74 -0.27 1.33; H3 -0.82 0.30 1.21; H4 -0.41 -1.31 0.39; Mo(s) -0.36 -0.99 -1.55; Mo(s) 0.57 1.45 -0.84; Mo(s) -2.43 -1.84 -0.09; Br(l) 3.24 -0.18 1.70; Br(l) -3.11 -0.92 2.19; Br(l) 1.15 -3.76 1.96"}}, "doubts": ["The barrier to getting through the layer from the gas has no estimate here, and may be what limits this step."], "run_times": ["a search for a fragment's layers with the learned potential PET-MAD (80 atoms): 1,200 s on 16 vCPUs (AMD EPYC).", "anneals by molecular dynamics, and relaxations with a learned potential, and not DFT (74 atoms): 99 s on one shared H100.", "relaxations with a learned potential, and not DFT (74 atoms): 1 s on one shared H100.", "rev-vdW-DF2 relaxation of a slab in our DFT code, 4 runs (74 atoms): 63 to 146 s each on 16 vCPUs (AMD EPYC, Intel Xeon).", "rev-vdW-DF2 single point on a slab in our DFT code, with a search for lower electronic states, 3 runs (74 to 78 atoms): 50 to 567 s each on 16 vCPUs (AMD EPYC, Intel Xeon).", "a search for a fragment's poses with the learned potential PET-MAD (70 atoms): 137 s on 16 vCPUs (AMD EPYC).", "a search for a step's saddles with the learned potential PET-MAD, 2 runs (70 to 78 atoms): 1,187 to 1,199 s each on 16 vCPUs (AMD EPYC).", "a search for a fragment's poses among spectators with the learned potential PET-MAD (78 atoms): 254 s on 16 vCPUs (Intel Xeon).", "rev-vdW-DF2 search for a saddle and its ends in our DFT code, with the learned potential PET-MAD choosing the steps (78 atoms): 868 s on 16 vCPUs (AMD EPYC).", "r²SCAN+rVV10 single point on a slab in our DFT code, with a search for lower electronic states, 2 runs (74 to 78 atoms): 128 to 234 s each on 16 vCPUs (AMD EPYC).", "optB88-vdW single point on a slab in our DFT code, with a search for lower electronic states, 2 runs (74 to 78 atoms): 57 to 78 s each on 16 vCPUs (AMD EPYC).", "RPBE single point on a slab in our DFT code, with a search for lower electronic states, 2 runs (74 to 78 atoms): 71 to 180 s each on 16 vCPUs (AMD EPYC, Intel Xeon).", "rev-vdW-DF2 force constants of an adsorbate by finite differences in our DFT code (78 atoms): 757 s on 16 vCPUs (Intel Xeon)."]}